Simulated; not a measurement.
{"formula": "Mg5IrPd4", "space_group": "P4/mmm", "property": "Bader charges", "method": {"name": "r²SCAN, with Bader's analysis of the density", "program": "our DFT code", "known_error": "In our tests on over 100 crystals, our DFT code's and VASP's mean charges of an element differed by 0.01 e in the median, and by about 0.3 e at most, in perchlorates, where our DFT code's match a calculation with all the electrons."}, "notes": ["Sites are numbered by element in the order of the structure's list, and are given only where an element's atoms differ by 0.05 e or more.", "A Bader charge is not an oxidation state: in a salt it's usually smaller, and in an alloy it also counts how the atoms share the space.", "Our own script averages the atoms' charges, and gives any maximum of the density on a bond between two like atoms of a non-metal or metalloid to those atoms.", "Electrons between the atoms, as in an electride, count as an atom's unless the density has a maximum there.", "The values leave out spin–orbit coupling."], "structure": {"cell": {"a": 3.172, "c": 15.359}, "sites": [["Mg", "1a", 0, 0, 0], ["Mg", "2g", 0, 0, 0.2018], ["Mg", "2g", 0, 0, 0.405], ["Ir", "1d", 0.5, 0.5, 0.5], ["Pd", "2h", 0.5, 0.5, 0.1005], ["Pd", "2h", 0.5, 0.5, 0.3008]], "relaxed_in": "r²SCAN", "starting_structure": "a calculated one from the Alexandria database"}, "values": {"mean_charges_e": {"Mg": 1.59, "Ir": -1.93, "Pd": -1.51}, "charges_of_unlike_sites_e": {"Pd1": -1.57, "Pd2": -1.44}, "mean_basin_volumes_Å3": {"Mg": 5.3, "Ir": 26.8, "Pd": 25.3}}, "ground_state": {"method": "r²SCAN", "program": "our DFT code", "energy_above_hull_meV_per_atom": 8, "magnetic_order": "none"}, "run_times": {"this_property": ["Our DFT code, r²SCAN single point with Bader charges (10 atoms, 576 k-points): 21 s on 4 vCPUs (AMD EPYC)."]}}